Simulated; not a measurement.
{"formula": "MgHgSe2", "space_group": "P3m1", "property": "relaxed structure and formation energy", "method": {"name": "r²SCAN+rVV10", "program": "dft", "known_error": "On compounds with a large volume per atom in our tests, it missed measured formation enthalpies by 0.06 eV per atom and volumes by 1.7% on average. Its competing phases and elements may have used any of our builds. Put on one zero, their energies agreed within 0.13 meV per atom in nine of ten, but about one magnetic run in fifty ended in another state."}, "notes": ["A learned potential took the relaxation's first steps, and DFT finished it. No distortion of lower symmetry was looked for, except any that an order of spins or orbitals brings, so the crystal may be unstable against one.", "The values with spin–orbit coupling rest on a further run, with no atom moved. All the others leave it out.", "The hull is built from a list of measured and predicted phases of these elements, in the same method. Most of those were relaxed by a learned potential and then loosely by DFT, which in a few left the potential's cell as it was.", "A label such as Se1 counts that element's sites, in the structure's order.", "The formation energy is relative to hcp Mg, solid Hg and trigonal Se.", "Without spin–orbit coupling, a narrow gap in r²SCAN+rVV10 of a compound of Sb, Te, Hg or Tl can be too wide as well as too narrow."], "caution": "Some of these results are doubtful; see the notes after them.", "values": {"formation_energy_eV_per_atom": -0.826, "energy_above_hull_meV_per_atom": 38, "cohesive_energy_eV_per_atom": 2.82, "band_gap_eV": 0.67, "gap_is_direct": true, "least_direct_gap_eV": 0.67, "density_g_per_cm3": 5.78, "volume_Å3_per_atom": 27.52, "magnetic_order": "none", "formation_energy_with_spin_orbit_eV_per_atom": -0.832, "band_gap_with_spin_orbit_eV": 0.58, "least_direct_gap_with_spin_orbit_eV": 0.58, "dimensions_of_bonding": 3, "is_polar": true, "nearest_neighbours_Å": {"Mg–Se": 2.58, "Hg–Se": 2.65}, "neighbours": {"Mg": "4 Se at 2.58 Å [MgSe₄ tetrahedron]", "Hg": "4 Se (3 at 2.65 and 1 at 2.66 Å) [HgSe₄ tetrahedron]", "Se1": "1 Mg at 2.58 Å and 3 Hg at 2.65 Å", "Se2": "3 Mg at 2.58 Å and 1 Hg at 2.66 Å"}, "lowest_mixture_of_other_formulas": [{"formula": "HgSe", "space_group": "P3_221", "share_of_atoms": 0.5, "formation_energy_eV_per_atom": -0.254, "structure_is_from": "the Materials Project"}, {"formula": "MgSe", "space_group": "Fm-3m", "share_of_atoms": 0.5, "formation_energy_eV_per_atom": -1.473, "structure_is_from": "the Materials Project"}], "energy_above_that_mixture_meV_per_atom": 38}, "structure": {"cell": {"a": 4.279, "c": 6.94}, "sites": [["Mg", "1a", 0, 0, 0], ["Hg", "1b", "1/3", "2/3", 0.4892], ["Se", "1a", 0, 0, 0.6283], ["Se", "1b", "1/3", "2/3", 0.106]], "relaxed_in": "r²SCAN+rVV10", "before_relaxation": {"source": "a calculated one from the Open Quantum Materials Database", "space_group": "P3m1", "cell": {"a": 4.325, "c": 7.017}, "sites": [["Mg", "1a", 0, 0, 0], ["Hg", "1b", "1/3", "2/3", 0.49], ["Se", "1a", 0, 0, 0.6303], ["Se", "1b", "1/3", "2/3", 0.1052]]}}, "notes_on_the_results": {"notes": ["With a gap as narrow as this crystal's, r²SCAN+rVV10 can put the wrong valley lowest, as it does in Ge.", "Through its 4 Se, Mg shares corners with 6 Mg (Mg–Se–Mg 112°) and 6 Hg. Through its 4 Se, Hg shares corners with 6 Mg and 6 Hg (Hg–Se–Hg 108°).", "The HgSe in the mixture lies 24 meV per atom below its usual form, which is in space group F-43m (COD 9000047).", "Another structure of this formula, one from Alexandria in space group Pmn2_1, lies 3 meV per atom below the crystal, which counts as a tie, and has nearly the same volume.", "No moments survive from a start with parallel spins.", "The band gap is direct, at Γ."]}, "run_times": {"relaxation_and_ground_state": ["The learned potential PET-MAD, first guess at the structure, which DFT may not use (4 atoms): 10 s on 4 vCPUs (Intel Xeon).", "r²SCAN+rVV10 single point, 4 runs (4 atoms): from 6 s (450 k-points) to 10 s (576 k-points) on 4 vCPUs (AMD EPYC), summing to 30 s.", "r²SCAN+rVV10 relaxation (4 atoms, 240 k-points, 5 steps): 9 s on 4 vCPUs (AMD EPYC).", "r²SCAN+rVV10 single point with band energies, 2 runs (4 atoms, 243 k-points): 5 s (bands at 4 k-points) and 13 s (bands at 173 k-points) on 4 vCPUs (AMD EPYC).", "r²SCAN+rVV10+SOC single point with band energies (4 atoms, 144 k-points, bands at 6 k-points): 8 s on 4 vCPUs (AMD EPYC).", "Together these used 5.0 vCPU-minutes."]}}